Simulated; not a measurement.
{"formula": "K3Na3CdCl8", "space_group": "R-3m", "property": "Bader charges", "method": {"name": "r²SCAN+rVV10, with Bader's analysis of the density", "program": "our DFT code", "known_error": "In our tests on over 100 crystals, our DFT code's and VASP's mean charges of an element differed by 0.01 e in the median, and by about 0.3 e at most, in perchlorates, where our DFT code's match a calculation with all the electrons."}, "notes": ["Sites are numbered by element in the order of the structure's list, and are given only where an element's atoms differ by 0.05 e or more.", "A Bader charge is not an oxidation state: in a salt it's usually smaller, and in an alloy it also counts how the atoms share the space.", "Our own script averages the atoms' charges, and gives any maximum of the density on a bond between two like atoms of a non-metal or metalloid to those atoms.", "The remaining notes are on the crystal's structure and ground state.", "The gap of a halide in r²SCAN+rVV10 is typically 25 to 35% too narrow, by our tests."], "structure": {"cell": {"a": 8.097, "c": 21.25}, "sites": [["K", "9d", 0.5, 0, 0.5], ["Na", "9e", 0.5, 0, 0], ["Cd", "3a", 0, 0, 0], ["Cl", "6c", 0, 0, 0.26], ["Cl", "18h", 0.1576, 0.8424, 0.0694]], "relaxed_in": "r²SCAN+rVV10", "starting_structure": "a calculated one from the Alexandria database"}, "values": {"mean_charges_e": {"K": 0.85, "Na": 0.88, "Cd": 1.21, "Cl": -0.8}, "charges_of_unlike_sites_e": {"Cl1": -0.86, "Cl2": -0.78}, "mean_basin_volumes_Å3": {"K": 20.8, "Na": 9.3, "Cd": 16.0, "Cl": 34.8}}, "ground_state": {"method": "r²SCAN+rVV10", "program": "our DFT code", "energy_above_hull_meV_per_atom": 26, "magnetic_order": "none"}, "notes_on_the_results": {"notes": ["The basins leave out 4% of the cell, where the density is under 0.001 electrons per bohr³."]}, "run_times": {"this_property": ["Our DFT code, r²SCAN+rVV10 single point with Bader charges (15 atoms, 100 k-points): 28 s on 4 vCPUs (Intel Xeon)."]}}